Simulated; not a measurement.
{"subject": "Diffusion of Zr in place of Hf, with one Hf vacancy, at charge -4, along the (100) twin boundary of HfO2 (monoclinic)", "series": ["Vacancies, alone or with a guest, diffusing along the (100) twin boundary of HfO2 (monoclinic), in which the moving element or its charge changes", "Diffusion of Zr in place of Hf, with one Hf vacancy, at charge -4, along grain boundaries of HfO2 (monoclinic), in which the boundary changes"], "method": "Plane-wave PAW r²SCAN, at a cutoff of 540 eV, with no spin–orbit coupling, zero-point energy, tunnelling or entropy. The periodic cell has 288 sites and one defect, 10.6 Å from its images. Its size is fixed, as are the atoms at its second boundary, 15.1 Å away. The perfect crystal's cell has 240 sites, and meshes that are about as dense. A learned potential proposed the defect's forms and the hops between them, some of several atoms at once, within about 4.5 Å of the boundary. An optimiser of ours then relaxed on r²SCAN's forces the forms that might be lowest, and the forms and saddles of the lowest routes, aiming at 0.03 eV/Å, on 2 k-points and with a Gaussian smearing of 0.01 eV. Those runs had no spin. For some lesser hop it found only a path that stays under the route's top, and no saddle. Hops in which atoms pass from site to site in a ring round the cell were left out. Each relaxed hop was traced from end to end, in steps that move no atom by more than about 0.7 Å, so a short one may have no points but its ends and its top. No frequencies were calculated. Each energy is a single point on 2 k-points, with a search for lower electronic states, extrapolated from a smearing of 0.01 eV. In the hybrids that search is the program's lighter one. The other methods are such single points on r²SCAN's deciding structures, on 2 k-points, scaled to their own volume of HfO2: HSE06 (510 eV, lengths × 1), DD-PBE0 (510 eV, lengths × 1.001) and PBEsol (510 eV, lengths × 0.9974). Lengths, charges and moments are r²SCAN's. DD-PBE0 is a dielectric-dependent hybrid, whose share of exact exchange, 0.22, is one over r²SCAN's electronic permittivity of the host. The cell's charge is fixed, on a uniform background, with no correction for its images. Levels are means over the k-points, counted from the perfect crystal's valence edge. One with little share near the defect is the host's. The cell's charge bends the bands, and so shifts them by tenths of an eV or more. A route is a chain of hops that carries Zr on without end, at least partly along the named direction, and its migration barrier is its highest point over that defect's lowest form. A guest and its vacancy or extra atom travel together, within about half the cell's width, so routes on which they part are left out. Of the host's atoms only Hf was sent from site to site, so forms and routes with antisites weren't sought, though any that turned up count. They could raise or lower the barrier. Each migration barrier counts from the lowest state in its own cell, so where the boundary binds the mover it can have a higher one than the crystal and still carry more.", "known_errors": "In random cases with a gap, a second search, twice as hard and on another potential, changed the easiest direction's value by 0.14 eV on average (10% of the mean value), and by over 0.1 eV in 2 of 12, and the other direction's by 0.05 eV on average (3% of the mean value), and by over 0.1 eV in 1 of 10. In tests, mostly of metals' grain boundaries, a new search in a cell of about twice the area changed the easiest direction's value by 0.15 eV on average (8% of the mean value), and by over 0.1 eV in 7 of 12, and the other direction's by 0.13 eV on average (6% of the mean value), and by over 0.1 eV in 3 of 11. One ordered boundary or interface at 0 K isn't a real one, which is more disordered and has many routes.", "lab_check": "This sort missed its lab check, of migration barriers in oxides. The mean error of r²SCAN was 2.69 eV for 6 measured activation energies, none in HfO₂ (75% of their size, with all of ours too low). Differences between movers in one oxide were off by 2.33 eV, or 166% of their measured size. A measured one can include the cost of forming the defect, which a migration barrier doesn't.", "clean_boundary": {"method": "r²SCAN", "crystal": "monoclinic", "disorientation_deg": 180.0, "energy_J_m2": 0.073, "excess_volume_A": 0.02, "work_of_separation_J_m2": 3.77, "roomiest_hole_radius_A": 2.03, "roomiest_hole_radius_in_the_bulk_A": 2.03, "repeat_in_coincidence_cells": 1, "found_by": "A search of 1,603 trials on interatomic potentials, ranked by the learned PET-MAD, varied the grains' slide, the boundary's number of atoms and its repeat, at the crystal's composition. r²SCAN relaxed the lowest candidates, and this is the lowest of those that ended soundly, or the simplest that ties with it."}, "gap_of_the_perfect_crystal_eV": {"r²SCAN": 4.59, "HSE06": 5.68, "DD-PBE0": 6.15, "PBEsol": 4.0}, "in_the_perfect_crystal": [{"defect": "Zr in place of Hf, with one Hf vacancy", "searched": {"PET-MAD": {"starts": 73, "forms": 73, "paths": 144}, "r²SCAN": {"forms": 44, "paths": 6}}, "forms": [{"form": "A", "Zr": {"neighbours_A": {"O": [1.91, 2.08, 2.17, 2.17, 2.27, 2.28, 2.34]}, "next_atom_beyond_those_A": 3.19, "Voronoi_volume_A3": 9.6, "from_the_nearest_Hf_site_A": 0.09, "Bader_charge_e": 2.62}, "emptiest_Hf_site_before_it_was_emptied": {"neighbours_A": {"O": [2.04, 2.05, 2.14, 2.14, 2.16, 2.24, 2.25]}, "next_atom_beyond_those_A": 3.31, "Voronoi_volume_A3": 9.2}, "nearest_atom_to_that_site_now_A": 2.14, "Zr_to_that_A": 3.83, "levels": {"r²SCAN": {"highest_filled": {"eV": 0.33, "share_near_the_defect": 0.72}, "lowest_empty": {"eV": 4.63, "share_near_the_defect": 0.03}}, "HSE06": {"highest_filled": {"eV": 0.34, "share_near_the_defect": 0.72}, "lowest_empty": {"eV": 5.73, "share_near_the_defect": 0.03}}}, "over_the_lowest_form_eV": {"r²SCAN": 0.0}}, {"form": "B", "Zr": {"neighbours_A": {"O": [1.93, 1.97, 2.07, 2.29, 2.31, 2.4, 2.45]}, "next_atom_beyond_those_A": 3.34, "Voronoi_volume_A3": 9.7, "from_the_nearest_Hf_site_A": 0.23, "Bader_charge_e": 2.65}, "emptiest_Hf_site_before_it_was_emptied": {"neighbours_A": {"O": [2.04, 2.05, 2.14, 2.14, 2.16, 2.24, 2.25]}, "next_atom_beyond_those_A": 3.31, "Voronoi_volume_A3": 9.2}, "nearest_atom_to_that_site_now_A": 2.14, "Zr_to_that_A": 3.09, "levels": {"r²SCAN": {"highest_filled": {"eV": 0.29, "share_near_the_defect": 0.76}, "lowest_empty": {"eV": 4.63, "share_near_the_defect": 0.01}}, "HSE06": {"highest_filled": {"eV": 0.31, "share_near_the_defect": 0.76}, "lowest_empty": {"eV": 5.72, "share_near_the_defect": 0.01}}}, "over_the_lowest_form_eV": {"r²SCAN": 0.02}}, {"form": "C", "Zr": {"neighbours_A": {"O": [1.91, 2.08, 2.17, 2.19, 2.21, 2.28, 2.36]}, "next_atom_beyond_those_A": 3.32, "Voronoi_volume_A3": 9.5, "from_the_nearest_Hf_site_A": 0.06, "Bader_charge_e": 2.63}, "emptiest_Hf_site_before_it_was_emptied": {"neighbours_A": {"O": [2.04, 2.05, 2.14, 2.14, 2.16, 2.24, 2.25]}, "next_atom_beyond_those_A": 3.31, "Voronoi_volume_A3": 9.2}, "nearest_atom_to_that_site_now_A": 2.14, "Zr_to_that_A": 3.86, "levels": {"r²SCAN": {"highest_filled": {"eV": 0.29, "share_near_the_defect": 0.8}, "lowest_empty": {"eV": 4.63, "share_near_the_defect": 0.02}}}, "over_the_lowest_form_eV": {"r²SCAN": 0.03}}, {"form": "D", "Zr": {"neighbours_A": {"O": [1.99, 2.07, 2.11, 2.12, 2.27, 2.28, 2.36]}, "next_atom_beyond_those_A": 3.19, "Voronoi_volume_A3": 9.4, "from_the_nearest_Hf_site_A": 0.14, "Bader_charge_e": 2.66}, "emptiest_Hf_site_before_it_was_emptied": {"neighbours_A": {"O": [2.04, 2.05, 2.14, 2.14, 2.16, 2.24, 2.25]}, "next_atom_beyond_those_A": 3.31, "Voronoi_volume_A3": 9.2}, "nearest_atom_to_that_site_now_A": 2.14, "Zr_to_that_A": 3.28, "levels": {"r²SCAN": {"highest_filled": {"eV": 0.33, "share_near_the_defect": 0.72}, "lowest_empty": {"eV": 4.62, "share_near_the_defect": 0.04}}}, "over_the_lowest_form_eV": {"r²SCAN": 0.05}}, {"form": "E", "Zr": {"neighbours_A": {"O": [1.91, 2.05, 2.08, 2.11, 2.15]}, "next_atom_beyond_those_A": 2.75, "Voronoi_volume_A3": 10.6, "from_the_nearest_Hf_site_A": 1.39, "Bader_charge_e": 2.61}, "emptiest_Hf_site_before_it_was_emptied": {"neighbours_A": {"O": [2.04, 2.05, 2.14, 2.14, 2.16, 2.24, 2.25]}, "next_atom_beyond_those_A": 3.31, "Voronoi_volume_A3": 9.2}, "nearest_atom_to_that_site_now_A": 2.07, "Zr_to_that_A": 2.46, "levels": {"r²SCAN": {"highest_filled": {"eV": 0.24, "share_near_the_defect": 0.54}, "lowest_empty": {"eV": 4.59, "share_near_the_defect": 0.16}}}, "over_the_lowest_form_eV": {"r²SCAN": 1.22}}], "main_hops": [{"hop": 1, "between_forms": ["E", "D"], "atoms_that_move_A": [["Zr", 2.34]], "Zr_at_the_top": {"neighbours_A": {"O": [1.88, 1.95, 2.0]}, "next_atom_beyond_those_A": 2.64, "Voronoi_volume_A3": 12.2, "Bader_charge_e": 2.57}, "levels": {"r²SCAN": {"highest_filled": {"eV": 0.15, "share_near_the_defect": 0.18}, "lowest_empty": {"eV": 4.61, "share_near_the_defect": 0.08}}, "HSE06": {"highest_filled": {"eV": 0.16, "share_near_the_defect": 0.18}, "lowest_empty": {"eV": 5.71, "share_near_the_defect": 0.06}}}, "top_over_its_two_ends_eV": {"r²SCAN": [1.6, 2.77]}, "top_over_the_lowest_form_eV": {"r²SCAN": 2.82}}], "lowest_route_in_any_direction": {"hops_in_a_repeat": 12, "repeat_A": 5.29, "highest_hop": 1, "migration_barrier_eV": {"r²SCAN": 2.82, "HSE06": 2.93, "DD-PBE0": 2.91, "PBEsol": 2.7}}}], "at_the_boundary": [{"defect": "Zr in place of Hf, with one Hf vacancy", "searched": {"PET-MAD": {"starts": 80, "forms": 84, "paths": 168}, "r²SCAN": {"forms": 45, "paths": 25, "further_tops_looked_at": 1}}, "forms": [{"form": "A", "Zr": {"height_A": 3.83, "neighbours_A": {"O": [1.92, 2.07, 2.16, 2.18, 2.28, 2.28, 2.36]}, "next_atom_beyond_those_A": 3.18, "Voronoi_volume_A3": 9.6, "from_the_nearest_Hf_site_A": 0.1, "Bader_charge_e": 2.62}, "emptiest_Hf_site_before_it_was_emptied": {"height_A": 1.13, "neighbours_A": {"O": [2.05, 2.06, 2.12, 2.18, 2.19, 2.19, 2.23]}, "next_atom_beyond_those_A": 3.3, "Voronoi_volume_A3": 9.3}, "nearest_atom_to_that_site_now_A": 2.14, "Zr_to_that_A": 3.84, "levels": {"r²SCAN": {"highest_filled": {"eV": 0.75, "share_near_the_defect": 0.71}, "lowest_empty": {"eV": 4.49, "share_near_the_defect": 0.0}}, "HSE06": {"highest_filled": {"eV": 0.81, "share_near_the_defect": 0.71}, "lowest_empty": {"eV": 5.57, "share_near_the_defect": 0.0}}}, "over_the_lowest_form_eV": {"r²SCAN": 0.0}}, {"form": "B", "Zr": {"height_A": 3.71, "neighbours_A": {"O": [1.91, 1.97, 2.06, 2.3, 2.31, 2.43, 2.46]}, "next_atom_beyond_those_A": 3.35, "Voronoi_volume_A3": 9.7, "from_the_nearest_Hf_site_A": 0.22, "Bader_charge_e": 2.64}, "emptiest_Hf_site_before_it_was_emptied": {"height_A": 1.13, "neighbours_A": {"O": [2.05, 2.06, 2.12, 2.18, 2.19, 2.19, 2.23]}, "next_atom_beyond_those_A": 3.3, "Voronoi_volume_A3": 9.3}, "nearest_atom_to_that_site_now_A": 2.14, "Zr_to_that_A": 3.08, "levels": {"r²SCAN": {"highest_filled": {"eV": 0.72, "share_near_the_defect": 0.73}, "lowest_empty": {"eV": 4.49, "share_near_the_defect": 0.0}}, "HSE06": {"highest_filled": {"eV": 0.78, "share_near_the_defect": 0.73}, "lowest_empty": {"eV": 5.58, "share_near_the_defect": 0.0}}}, "over_the_lowest_form_eV": {"r²SCAN": 0.01}}, {"form": "C", "Zr": {"height_A": 3.89, "neighbours_A": {"O": [1.91, 2.06, 2.17, 2.19, 2.22, 2.32, 2.36]}, "next_atom_beyond_those_A": 3.31, "Voronoi_volume_A3": 9.5, "from_the_nearest_Hf_site_A": 0.07, "Bader_charge_e": 2.63}, "emptiest_Hf_site_before_it_was_emptied": {"height_A": 1.13, "neighbours_A": {"O": [2.05, 2.06, 2.12, 2.18, 2.19, 2.19, 2.23]}, "next_atom_beyond_those_A": 3.3, "Voronoi_volume_A3": 9.3}, "nearest_atom_to_that_site_now_A": 2.14, "Zr_to_that_A": 3.86, "levels": {"r²SCAN": {"highest_filled": {"eV": 0.71, "share_near_the_defect": 0.76}, "lowest_empty": {"eV": 4.48, "share_near_the_defect": 0.0}}}, "over_the_lowest_form_eV": {"r²SCAN": 0.03}}, {"form": "D", "Zr": {"height_A": 1.16, "neighbours_A": {"O": [1.99, 2.07, 2.12, 2.13, 2.23, 2.31, 2.33]}, "next_atom_beyond_those_A": 3.18, "Voronoi_volume_A3": 9.5, "from_the_nearest_Hf_site_A": 0.14, "Bader_charge_e": 2.66}, "emptiest_Hf_site_before_it_was_emptied": {"height_A": 1.13, "neighbours_A": {"O": [2.05, 2.06, 2.12, 2.18, 2.19, 2.19, 2.23]}, "next_atom_beyond_those_A": 3.3, "Voronoi_volume_A3": 9.3}, "nearest_atom_to_that_site_now_A": 2.14, "Zr_to_that_A": 3.28, "levels": {"r²SCAN": {"highest_filled": {"eV": 0.75, "share_near_the_defect": 0.72}, "lowest_empty": {"eV": 4.49, "share_near_the_defect": 0.0}}}, "over_the_lowest_form_eV": {"r²SCAN": 0.04}}, {"form": "E", "Zr": {"height_A": 1.11, "neighbours_A": {"O": [2.06, 2.07, 2.11, 2.15, 2.21, 2.22, 2.25]}, "next_atom_beyond_those_A": 3.31, "Voronoi_volume_A3": 9.3, "from_the_nearest_Hf_site_A": 0.03, "Bader_charge_e": 2.68}, "emptiest_Hf_site_before_it_was_emptied": {"height_A": 1.13, "neighbours_A": {"O": [2.05, 2.06, 2.12, 2.18, 2.19, 2.19, 2.23]}, "next_atom_beyond_those_A": 3.3, "Voronoi_volume_A3": 9.3}, "nearest_atom_to_that_site_now_A": 2.14, "Zr_to_that_A": 3.99, "levels": {"r²SCAN": {"highest_filled": {"eV": 0.75, "share_near_the_defect": 0.73}, "lowest_empty": {"eV": 4.49, "share_near_the_defect": 0.0}}}, "over_the_lowest_form_eV": {"r²SCAN": 0.07}}, {"form": "F", "Zr": {"height_A": 1.37, "neighbours_A": {"O": [1.91, 1.95, 2.07, 2.23, 2.41, 2.43, 2.49]}, "next_atom_beyond_those_A": 3.35, "Voronoi_volume_A3": 9.8, "from_the_nearest_Hf_site_A": 0.27, "Bader_charge_e": 2.64}, "emptiest_Hf_site_before_it_was_emptied": {"height_A": 3.92, "neighbours_A": {"O": [2.04, 2.05, 2.14, 2.14, 2.16, 2.24, 2.25]}, "next_atom_beyond_those_A": 3.3, "Voronoi_volume_A3": 9.2}, "nearest_atom_to_that_site_now_A": 2.14, "Zr_to_that_A": 3.04, "levels": {"r²SCAN": {"highest_filled": {"eV": 0.66, "share_near_the_defect": 0.72}, "lowest_empty": {"eV": 4.42, "share_near_the_defect": 0.0}}}, "over_the_lowest_form_eV": {"r²SCAN": 0.22}}, {"form": "G", "Zr": {"height_A": 1.53, "neighbours_A": {"O": [1.92, 2.04, 2.06, 2.11, 2.19]}, "next_atom_beyond_those_A": 3.01, "Voronoi_volume_A3": 10.7, "from_the_nearest_Hf_site_A": 1.31, "Bader_charge_e": 2.61}, "emptiest_Hf_site_before_it_was_emptied": {"height_A": 1.13, "neighbours_A": {"O": [2.05, 2.06, 2.12, 2.18, 2.19, 2.19, 2.23]}, "next_atom_beyond_those_A": 3.3, "Voronoi_volume_A3": 9.3}, "nearest_atom_to_that_site_now_A": 2.08, "Zr_to_that_A": 2.45, "levels": {"r²SCAN": {"highest_filled": {"eV": 0.59, "share_near_the_defect": 0.37}, "lowest_empty": {"eV": 4.5, "share_near_the_defect": 0.0}}}, "over_the_lowest_form_eV": {"r²SCAN": 1.39}}, {"form": "H", "Zr": {"height_A": 1.65, "neighbours_A": {"O": [1.97, 1.97, 2.07, 2.1, 2.27, 2.42]}, "next_atom_beyond_those_A": 3.09, "Voronoi_volume_A3": 10.4, "from_the_nearest_Hf_site_A": 1.41, "Bader_charge_e": 2.62}, "emptiest_Hf_site_before_it_was_emptied": {"height_A": 1.13, "neighbours_A": {"O": [2.05, 2.06, 2.12, 2.18, 2.19, 2.19, 2.23]}, "next_atom_beyond_those_A": 3.3, "Voronoi_volume_A3": 9.3}, "nearest_atom_to_that_site_now_A": 2.11, "Zr_to_that_A": 3.01, "levels": {"r²SCAN": {"highest_filled": {"eV": 0.69, "share_near_the_defect": 0.68}, "lowest_empty": {"eV": 4.53, "share_near_the_defect": 0.0}}}, "over_the_lowest_form_eV": {"r²SCAN": 1.95}}, {"form": "I", "Zr": {"height_A": 1.26, "neighbours_A": {"O": [1.91, 2.05, 2.06, 2.24, 2.24, 2.33, 2.41]}, "next_atom_beyond_those_A": 3.41, "Voronoi_volume_A3": 9.5, "from_the_nearest_Hf_site_A": 0.16, "Bader_charge_e": 2.65}, "emptiest_Hf_site_before_it_was_emptied": {"height_A": 3.92, "neighbours_A": {"O": [2.04, 2.05, 2.14, 2.14, 2.16, 2.24, 2.25]}, "next_atom_beyond_those_A": 3.3, "Voronoi_volume_A3": 9.2}, "nearest_atom_to_that_site_now_A": 2.11, "Zr_to_that_A": 5.82, "host_atoms_well_off_their_sites": 1, "levels": {"r²SCAN": {"highest_filled": {"eV": 0.65, "share_near_the_defect": 0.64}, "lowest_empty": {"eV": 4.39, "share_near_the_defect": 0.0}}}, "over_the_lowest_form_eV": {"r²SCAN": 2.12}}], "main_hops": [{"hop": 1, "between_forms": ["G", "D"], "atoms_that_move_A": [["Zr", 2.31]], "Zr_at_the_top": {"height_A": 1.42, "neighbours_A": {"O": [1.88, 1.95, 2.0]}, "next_atom_beyond_those_A": 2.69, "Voronoi_volume_A3": 12.2, "Bader_charge_e": 2.57}, "levels": {"r²SCAN": {"highest_filled": {"eV": 0.58, "share_near_the_defect": 0.14}, "lowest_empty": {"eV": 4.49, "share_near_the_defect": 0.0}}, "HSE06": {"highest_filled": {"eV": 0.65, "share_near_the_defect": 0.14}, "lowest_empty": {"eV": 5.58, "share_near_the_defect": 0.0}}}, "top_over_its_two_ends_eV": {"r²SCAN": [1.41, 2.76]}, "top_over_the_lowest_form_eV": {"r²SCAN": 2.81}}, {"hop": 2, "between_forms": ["H", "E"], "atoms_that_move_A": [["Zr", 2.99]], "Zr_at_the_top": {"height_A": 1.71, "neighbours_A": {"O": [1.93, 2.0, 2.09, 2.19, 2.24, 2.41]}, "next_atom_beyond_those_A": 2.88, "Voronoi_volume_A3": 10.6, "Bader_charge_e": 2.64}, "levels": {"r²SCAN": {"highest_filled": {"eV": 0.6, "share_near_the_defect": 0.51}, "lowest_empty": {"eV": 4.53, "share_near_the_defect": 0.0}}}, "top_over_its_two_ends_eV": {"r²SCAN": [1.54, 3.42]}, "top_over_the_lowest_form_eV": {"r²SCAN": 3.49}}, {"hop": 3, "between_forms": ["one that isn't listed", "one that isn't listed"], "atoms_that_move_A": [["Hf", 2.99]], "Hf_at_the_top": {"height_A": 1.73, "neighbours_A": {"O": [1.92, 1.99, 2.05, 2.18, 2.19, 2.45]}, "next_atom_beyond_those_A": 2.87, "Voronoi_volume_A3": 10.4, "Bader_charge_e": 2.67}, "levels": {"r²SCAN": {"highest_filled": {"eV": 0.63, "share_near_the_defect": 0.54}, "lowest_empty": {"eV": 4.54, "share_near_the_defect": 0.0}}}, "top_over_the_lowest_form_eV": {"r²SCAN": 3.54}}, {"hop": 4, "between_forms": ["one that isn't listed", "one that isn't listed"], "atoms_that_move_A": [["Hf", 2.99]], "Hf_at_the_top": {"height_A": 1.73, "neighbours_A": {"O": [1.92, 1.99, 2.05, 2.18, 2.2, 2.45]}, "next_atom_beyond_those_A": 2.87, "Voronoi_volume_A3": 10.4, "Bader_charge_e": 2.67}, "levels": {"r²SCAN": {"highest_filled": {"eV": 0.62, "share_near_the_defect": 0.6}, "lowest_empty": {"eV": 4.54, "share_near_the_defect": 0.0}}, "HSE06": {"highest_filled": {"eV": 0.68, "share_near_the_defect": 0.58}, "lowest_empty": {"eV": 5.63, "share_near_the_defect": 0.0}}}, "top_over_the_lowest_form_eV": {"r²SCAN": 3.55}}, {"hop": 5, "between_forms": ["F", "I"], "atoms_that_move_A": [["Hf", 3.0]], "Hf_at_the_top": {"height_A": 3.37, "neighbours_A": {"O": [1.92, 1.99, 2.02, 2.14, 2.38, 2.39]}, "next_atom_beyond_those_A": 2.94, "Voronoi_volume_A3": 10.3, "Bader_charge_e": 2.66}, "levels": {"r²SCAN": {"highest_filled": {"eV": 0.62, "share_near_the_defect": 0.57}, "lowest_empty": {"eV": 4.39, "share_near_the_defect": 0.0}}, "HSE06": {"highest_filled": {"eV": 0.68, "share_near_the_defect": 0.57}, "lowest_empty": {"eV": 5.47, "share_near_the_defect": 0.0}}}, "top_over_its_two_ends_eV": {"r²SCAN": [3.34, 1.44]}, "top_over_the_lowest_form_eV": {"r²SCAN": 3.56}}], "lowest_route_along_[010]": {"hops_in_a_repeat": 29, "repeat_A": {"[010]": 5.18, "[001]": 0.0}, "highest_hop": 5, "migration_barrier_eV": {"r²SCAN": 3.56, "HSE06": 3.59, "DD-PBE0": 3.57, "PBEsol": 3.4}}, "lowest_route_along_[001]": {"hops_in_a_repeat": 12, "repeat_A": {"[010]": 0.0, "[001]": 5.29}, "highest_hop": 1, "migration_barrier_eV": {"r²SCAN": 2.81, "HSE06": 2.92, "DD-PBE0": 2.9, "PBEsol": 2.7}}}], "result": {"in the perfect crystal": {"migration_barrier_eV": {"r²SCAN": 2.82, "HSE06": 2.93, "DD-PBE0": 2.91, "PBEsol": 2.7}}, "along [010]": {"migration_barrier_eV": {"r²SCAN": 3.56, "HSE06": 3.59, "DD-PBE0": 3.57, "PBEsol": 3.4}}, "along [001]": {"migration_barrier_eV": {"r²SCAN": 2.81, "HSE06": 2.92, "DD-PBE0": 2.9, "PBEsol": 2.7}}, "easiest_direction_less_the_perfect_crystal_eV": {"r²SCAN": -0.01, "HSE06": -0.01, "DD-PBE0": -0.01, "PBEsol": 0.01}, "agreement": "In r²SCAN, HSE06, DD-PBE0 and PBEsol the difference is within 0.05 eV of zero. A charged cell gives no segregation energy, so this doesn't say whether the boundary carries more or less than the crystal. A barrier can be higher only because the defect is bound.", "log10_rates": {"about": "The common logarithm of (kT/h) exp(−E/kT), per second, with that migration barrier as E. The prefactor is assumed, and entropies and correlation are left out, so it may be off by a few powers of ten. It's for a defect that is already there.", "at_400_C": {"easiest direction": {"r²SCAN": -7.9, "HSE06": -8.7, "DD-PBE0": -8.6, "PBEsol": -7.1, "spread": 1.6}, "perfect crystal": {"r²SCAN": -8.0, "HSE06": -8.8, "DD-PBE0": -8.6, "PBEsol": -7.1, "spread": 1.7}}, "at_1000_C": {"easiest direction": {"r²SCAN": 2.3, "HSE06": 1.9, "DD-PBE0": 1.9, "PBEsol": 2.7, "spread": 0.8}, "perfect crystal": {"r²SCAN": 2.3, "HSE06": 1.8, "DD-PBE0": 1.9, "PBEsol": 2.7, "spread": 0.9}}}}, "structures": {"of": "Zr in place of Hf, with one Hf vacancy, at the boundary, relaxed in r²SCAN", "cell_A": [[10.3634, 5.2949, 0.0], [0.0, 10.5898, 0.0], [0.0, 0.0, 30.2967]], "boundary_at_z_A": 15.15, "symbols": "O O O O O O O O O O O O O O O O Hf Hf Hf Hf Hf Hf Hf Hf Hf Hf Hf Hf Hf Hf Hf Hf O O O O O O O O O O O O O O O O O O O O O O O O O O O O O O O O O O O O O O O O O O O O O O O O O O O O O O O O O O O O O O O O O O O O O O O O O O O O O O O O O O O O O O O O O O O O O O O O O O O O O O O O O O O O O O O O O O O O O O O O O O O O O O O O O O O O O O O O O O O O O O O O O O O O O O O O O O O O O O O O O O O O O O O O O O O O O O O O Hf Hf Hf Hf Hf Hf Hf Hf Hf Hf Hf Hf Hf Hf Hf Hf Hf Hf Hf Hf Hf Hf Hf Hf Hf Hf Hf Hf Hf Hf Hf Hf Hf Hf Hf Hf Hf Hf Hf Hf Hf Hf Hf Hf Hf Hf Hf Hf Hf Hf Hf Hf Hf Hf Hf Hf Hf Hf Hf Hf Hf Hf Hf Hf Hf Hf Hf Hf Hf Hf Hf Hf Hf Hf Hf Hf Hf Hf Zr", "lowest_form_A": [[1.28, 3.95, 0.27], [1.31, 1.3, 0.27], [3.9, 1.3, 30.03], [3.87, 3.95, 30.03], [1.28, 9.24, 0.27], [1.31, 6.6, 0.27], [3.9, 6.6, 30.03], [3.87, 9.24, 30.03], [6.46, 9.24, 0.27], [6.49, 6.6, 0.27], [9.08, 6.6, 30.03], [9.05, 9.24, 30.03], [6.46, 14.54, 0.27], [6.49, 11.89, 0.27], [9.08, 11.89, 30.03], [9.05, 14.54, 30.03], [4.97, 0.0, 1.13], [2.8, 2.65, 1.13], [2.38, 0.0, 29.16], [0.21, 2.65, 29.16], [4.97, 5.3, 1.13], [2.8, 7.95, 1.13], [2.38, 5.3, 29.16], [0.21, 7.95, 29.16], [10.15, 5.3, 1.13], [7.99, 7.95, 1.13], [7.56, 5.3, 29.16], [5.4, 7.95, 29.16], [10.15, 10.6, 1.13], [7.99, 13.24, 1.13], [7.56, 10.6, 29.16], [5.4, 13.24, 29.16], [4.31, 1.72, 2.17], [3.46, 4.37, 2.17], [1.72, 2.61, 2.86], [0.87, 5.25, 2.86], [3.85, 0.34, 4.77], [3.92, 2.99, 4.77], [1.34, 0.49, 5.28], [1.25, 3.14, 5.29], [4.33, 0.89, 7.2], [3.43, 3.54, 7.2], [0.87, 4.41, 7.92], [1.72, 1.76, 7.91], [3.84, 4.81, 9.81], [3.93, 2.18, 9.8], [1.34, 4.93, 10.35], [1.23, 2.29, 10.34], [3.42, 2.78, 12.23], [4.43, 0.08, 12.22], [0.8, 3.52, 12.98], [1.89, 0.88, 13.01], [3.97, 1.35, 14.83], [3.84, 4.0, 14.88], [1.24, 4.04, 15.42], [1.47, 1.51, 15.64], [4.28, 0.94, 17.32], [3.48, 3.6, 17.35], [1.75, 0.06, 18.06], [0.83, 2.72, 18.1], [3.94, 4.96, 19.96], [3.84, 2.31, 19.95], [1.27, 4.81, 20.48], [1.33, 2.16, 20.51], [4.31, 1.78, 22.39], [3.47, 4.42, 22.38], [0.86, 3.54, 23.09], [1.74, 0.89, 23.09], [3.93, 0.5, 25.0], [3.84, 3.14, 25.0], [1.26, 0.35, 25.52], [1.33, 3.0, 25.52], [3.46, 5.26, 27.43], [4.31, 2.61, 27.43], [0.88, 4.37, 28.11], [1.72, 1.72, 28.11], [4.31, 7.02, 2.17], [3.46, 9.67, 2.17], [1.72, 7.9, 2.86], [0.87, 10.55, 2.86], [3.85, 5.64, 4.77], [3.92, 8.29, 4.77], [1.34, 5.78, 5.29], [1.25, 8.43, 5.29], [4.33, 6.18, 7.2], [3.44, 8.82, 7.2], [0.88, 9.71, 7.89], [1.71, 7.06, 7.9], [3.87, 10.07, 9.8], [3.92, 7.44, 9.81], [1.34, 10.21, 10.32], [1.26, 7.56, 10.33], [3.41, 8.03, 12.24], [4.4, 5.4, 12.22], [0.78, 8.49, 12.99], [1.85, 6.07, 13.02], [3.88, 6.64, 14.89], [3.89, 9.3, 14.86], [1.38, 9.17, 15.55], [1.29, 6.62, 15.42], [4.28, 6.24, 17.35], [3.52, 8.89, 17.37], [1.73, 5.34, 18.03], [0.86, 8.0, 18.05], [3.95, 10.25, 19.97], [3.84, 7.6, 19.96], [1.27, 10.1, 20.49], [1.32, 7.45, 20.49], [4.31, 7.07, 22.39], [3.47, 9.72, 22.39], [0.86, 8.83, 23.09], [1.74, 6.19, 23.08], [3.93, 5.79, 25.0], [3.84, 8.44, 25.0], [1.26, 5.64, 25.52], [1.33, 8.29, 25.52], [3.46, 10.55, 27.43], [4.31, 7.91, 27.43], [0.88, 9.66, 28.11], [1.72, 7.02, 28.11], [9.49, 7.02, 2.17], [8.64, 9.67, 2.17], [6.9, 7.9, 2.86], [6.05, 10.55, 2.86], [9.03, 5.64, 4.76], [9.1, 8.29, 4.77], [6.52, 5.78, 5.29], [6.43, 8.43, 5.29], [9.53, 6.2, 7.18], [8.62, 8.84, 7.2], [6.05, 9.7, 7.91], [6.9, 7.06, 7.9], [9.04, 10.1, 9.81], [9.09, 7.47, 9.81], [6.54, 10.24, 10.34], [6.41, 7.6, 10.32], [8.56, 8.04, 12.24], [9.55, 5.4, 12.08], [6.0, 8.82, 12.98], [6.94, 6.18, 12.99], [8.94, 6.77, 15.04], [9.05, 9.34, 14.85], [6.48, 9.29, 15.43], [6.42, 6.63, 15.41], [9.49, 6.23, 17.39], [8.69, 8.92, 17.35], [6.91, 5.34, 18.02], [6.06, 7.98, 18.02], [9.12, 10.26, 19.95], [9.02, 7.61, 19.97], [6.46, 10.1, 20.47], [6.5, 7.45, 20.47], [9.49, 7.07, 22.39], [8.65, 9.72, 22.38], [6.04, 8.83, 23.08], [6.92, 6.18, 23.09], [9.11, 5.79, 25.0], [9.02, 8.44, 25.0], [6.44, 5.64, 25.52], [6.51, 8.29, 25.52], [8.64, 10.55, 27.43], [9.49, 7.91, 27.43], [6.06, 9.66, 28.11], [6.9, 7.02, 28.11], [9.49, 12.31, 2.17], [8.64, 14.96, 2.17], [6.9, 13.2, 2.86], [6.05, 15.84, 2.86], [9.04, 10.94, 4.78], [9.1, 13.58, 4.76], [6.52, 11.08, 5.29], [6.43, 13.72, 5.29], [9.52, 11.48, 7.21], [8.61, 14.12, 7.18], [6.05, 15.0, 7.91], [6.9, 12.34, 7.91], [9.0, 15.42, 9.67], [9.09, 12.74, 9.82], [6.52, 15.52, 10.35], [6.42, 12.87, 10.35], [8.52, 13.33, 12.22], [9.56, 10.68, 12.22], [6.0, 14.13, 12.99], [6.96, 11.46, 12.99], [9.1, 11.94, 14.85], [8.93, 14.51, 14.95], [6.41, 14.61, 15.44], [6.52, 11.95, 15.44], [9.47, 11.57, 17.33], [8.73, 14.22, 17.41], [6.91, 10.64, 18.03], [6.05, 13.28, 18.02], [9.12, 15.55, 19.98], [9.02, 12.9, 19.96], [6.45, 15.4, 20.48], [6.5, 12.74, 20.47], [9.48, 12.36, 22.39], [8.65, 15.01, 22.4], [6.04, 14.13, 23.08], [6.91, 11.48, 23.08], [9.11, 11.09, 25.0], [9.02, 13.73, 25.0], [6.44, 10.94, 25.51], [6.51, 13.59, 25.52], [8.64, 15.85, 27.43], [9.49, 13.2, 27.43], [6.06, 14.96, 28.11], [6.9, 12.31, 28.11], [2.38, 4.36, 3.94], [0.21, 1.71, 3.93], [2.8, 1.78, 6.21], [4.96, 4.42, 6.21], [2.37, 3.5, 9.0], [0.19, 0.84, 9.01], [4.96, 3.59, 11.24], [0.23, 5.31, 14.0], [2.31, 2.57, 14.0], [2.78, 5.29, 16.23], [4.94, 2.65, 16.24], [0.23, 0.94, 19.05], [2.36, 3.59, 19.04], [4.97, 3.52, 21.29], [2.81, 0.88, 21.3], [0.22, 1.78, 24.1], [2.38, 4.43, 24.09], [4.97, 4.36, 26.36], [2.81, 1.71, 26.36], [2.38, 9.65, 3.93], [0.21, 7.0, 3.93], [2.81, 7.07, 6.2], [4.96, 9.72, 6.2], [2.37, 8.8, 9.0], [0.21, 6.18, 9.01], [2.8, 6.23, 11.25], [4.96, 8.87, 11.24], [2.33, 7.98, 14.04], [2.72, 10.59, 16.19], [4.95, 7.95, 16.25], [0.22, 6.26, 19.02], [2.38, 8.89, 19.02], [4.97, 8.82, 21.3], [2.81, 6.17, 21.3], [0.22, 7.08, 24.09], [2.38, 9.72, 24.1], [4.97, 9.66, 26.36], [2.81, 7.01, 26.36], [7.56, 9.65, 3.94], [5.4, 7.0, 3.94], [7.99, 7.07, 6.2], [10.15, 9.72, 6.21], [7.55, 8.81, 8.99], [5.4, 6.16, 9.0], [8.02, 6.21, 11.25], [10.13, 8.86, 11.24], [5.42, 10.59, 14.01], [7.58, 7.92, 14.04], [8.02, 10.61, 16.24], [10.16, 7.9, 16.24], [5.41, 6.23, 19.02], [7.57, 8.89, 19.02], [10.15, 8.82, 21.3], [7.99, 6.17, 21.31], [5.4, 7.08, 24.1], [7.56, 9.73, 24.09], [10.15, 9.66, 26.36], [7.99, 7.01, 26.36], [7.56, 14.94, 3.93], [5.39, 12.3, 3.94], [7.99, 12.36, 6.21], [10.15, 15.01, 6.2], [7.58, 14.1, 9.0], [5.38, 11.46, 9.0], [7.99, 11.54, 11.24], [10.16, 14.24, 11.41], [5.38, 15.89, 14.02], [7.57, 13.27, 14.04], [8.04, 15.89, 16.21], [10.16, 13.32, 16.19], [5.39, 11.53, 19.01], [7.56, 14.19, 19.02], [10.15, 14.11, 21.3], [7.98, 11.47, 21.29], [5.4, 12.37, 24.1], [7.56, 15.02, 24.1], [10.15, 14.95, 26.36], [7.99, 12.3, 26.36], [2.77, 0.93, 11.32]], "top_of_the_easiest_route_A": [[1.28, 3.95, 0.27], [1.31, 1.3, 0.27], [3.9, 1.3, 30.03], [3.87, 3.95, 30.03], [1.28, 9.24, 0.27], [1.31, 6.6, 0.27], [3.9, 6.6, 30.03], [3.87, 9.24, 30.03], [6.46, 9.24, 0.27], [6.49, 6.6, 0.27], [9.08, 6.6, 30.03], [9.05, 9.24, 30.03], [6.46, 14.54, 0.27], [6.49, 11.89, 0.27], [9.08, 11.89, 30.03], [9.05, 14.54, 30.03], [4.97, 0.0, 1.13], [2.8, 2.65, 1.13], [2.38, 0.0, 29.16], [0.21, 2.65, 29.16], [4.97, 5.3, 1.13], [2.8, 7.95, 1.13], [2.38, 5.3, 29.16], [0.21, 7.95, 29.16], [10.15, 5.3, 1.13], [7.99, 7.95, 1.13], [7.56, 5.3, 29.16], [5.4, 7.95, 29.16], [10.15, 10.6, 1.13], [7.99, 13.24, 1.13], [7.56, 10.6, 29.16], [5.4, 13.24, 29.16], [4.31, 1.72, 2.18], [3.46, 4.37, 2.18], [1.72, 2.6, 2.86], [0.87, 5.25, 2.86], [3.86, 0.33, 4.78], [3.92, 2.98, 4.77], [1.34, 0.47, 5.29], [1.25, 3.12, 5.29], [4.32, 0.86, 7.22], [3.45, 3.51, 7.2], [0.88, 4.38, 7.88], [1.71, 1.74, 7.9], [3.89, 4.74, 9.78], [3.93, 2.11, 9.81], [1.38, 4.88, 10.28], [1.25, 2.26, 10.34], [3.4, 2.72, 12.22], [4.39, 0.05, 12.24], [0.69, 3.04, 13.04], [1.87, 0.72, 13.02], [3.92, 1.38, 14.87], [3.92, 3.98, 14.86], [1.42, 3.89, 15.53], [1.32, 1.34, 15.4], [4.28, 0.96, 17.33], [3.55, 3.62, 17.38], [1.74, 0.06, 18.06], [0.88, 2.71, 18.04], [3.95, 4.97, 19.97], [3.84, 2.32, 19.96], [1.28, 4.81, 20.5], [1.33, 2.17, 20.48], [4.31, 1.79, 22.39], [3.47, 4.43, 22.4], [0.86, 3.55, 23.09], [1.74, 0.9, 23.09], [3.94, 0.5, 25.0], [3.84, 3.15, 25.0], [1.26, 0.36, 25.52], [1.33, 3.0, 25.52], [3.46, 5.26, 27.43], [4.31, 2.61, 27.43], [0.88, 4.37, 28.12], [1.72, 1.72, 28.11], [4.31, 7.02, 2.18], [3.46, 9.66, 2.18], [1.72, 7.9, 2.86], [0.87, 10.54, 2.86], [3.85, 5.63, 4.77], [3.92, 8.28, 4.78], [1.34, 5.77, 5.29], [1.24, 8.42, 5.29], [4.33, 6.17, 7.19], [3.42, 8.82, 7.21], [0.86, 9.69, 7.92], [1.71, 7.03, 7.91], [3.83, 10.05, 9.85], [3.92, 7.41, 9.74], [1.32, 10.2, 10.34], [1.22, 7.53, 10.35], [3.26, 7.87, 12.18], [4.52, 5.38, 12.15], [0.66, 8.74, 12.95], [1.99, 5.51, 12.86], [3.96, 6.56, 14.88], [3.98, 9.4, 15.01], [1.13, 9.38, 15.5], [1.39, 6.71, 15.66], [4.26, 6.27, 17.37], [3.45, 8.87, 17.37], [1.75, 5.35, 18.06], [0.82, 8.04, 18.12], [3.95, 10.26, 19.96], [3.84, 7.62, 19.97], [1.27, 10.12, 20.5], [1.33, 7.46, 20.52], [4.31, 7.08, 22.39], [3.48, 9.73, 22.38], [0.86, 8.85, 23.09], [1.74, 6.2, 23.1], [3.94, 5.8, 25.0], [3.84, 8.44, 25.0], [1.26, 5.65, 25.52], [1.33, 8.3, 25.52], [3.46, 10.56, 27.43], [4.31, 7.91, 27.43], [0.88, 9.67, 28.12], [1.72, 7.02, 28.12], [9.49, 7.02, 2.18], [8.64, 9.66, 2.18], [6.9, 7.9, 2.86], [6.06, 10.55, 2.86], [9.04, 5.63, 4.78], [9.1, 8.28, 4.77], [6.52, 5.78, 5.29], [6.43, 8.42, 5.29], [9.52, 6.18, 7.2], [8.61, 8.83, 7.21], [6.05, 9.67, 7.92], [6.91, 7.04, 7.92], [9.02, 10.11, 9.77], [9.09, 7.44, 9.81], [6.53, 10.2, 10.36], [6.38, 7.56, 10.36], [8.48, 8.14, 12.18], [9.56, 5.41, 12.19], [5.94, 8.77, 13.03], [6.99, 6.18, 13.0], [9.12, 6.67, 14.85], [9.01, 9.26, 14.92], [6.5, 9.32, 15.42], [6.52, 6.69, 15.43], [9.47, 6.29, 17.33], [8.76, 8.96, 17.37], [6.9, 5.36, 18.04], [6.05, 8.01, 18.0], [9.13, 10.27, 19.97], [9.02, 7.62, 19.96], [6.46, 10.11, 20.46], [6.5, 7.47, 20.47], [9.49, 7.08, 22.39], [8.65, 9.73, 22.39], [6.05, 8.84, 23.09], [6.92, 6.2, 23.08], [9.12, 5.8, 25.0], [9.02, 8.44, 25.0], [6.45, 5.65, 25.51], [6.52, 8.3, 25.52], [8.64, 10.56, 27.43], [9.49, 7.91, 27.43], [6.06, 9.67, 28.12], [6.9, 7.02, 28.11], [9.49, 12.31, 2.17], [8.64, 14.96, 2.18], [6.9, 13.19, 2.86], [6.05, 15.84, 2.86], [9.03, 10.93, 4.77], [9.1, 13.57, 4.77], [6.52, 11.06, 5.3], [6.43, 13.71, 5.29], [9.51, 11.47, 7.2], [8.61, 14.12, 7.19], [6.06, 14.98, 7.89], [6.88, 12.33, 7.9], [9.02, 15.4, 9.77], [9.09, 12.76, 9.78], [6.56, 15.5, 10.33], [6.43, 12.85, 10.33], [8.52, 13.36, 12.18], [9.74, 10.86, 12.11], [6.0, 14.08, 13.0], [7.02, 11.42, 13.02], [9.16, 12.12, 14.91], [8.98, 14.68, 14.85], [6.46, 14.62, 15.43], [6.52, 11.96, 15.42], [9.47, 11.58, 17.39], [8.65, 14.25, 17.36], [6.93, 10.65, 17.99], [6.07, 13.28, 18.03], [9.12, 15.57, 19.95], [9.01, 12.92, 19.97], [6.46, 15.4, 20.48], [6.5, 12.76, 20.48], [9.49, 12.38, 22.39], [8.65, 15.03, 22.38], [6.04, 14.13, 23.08], [6.91, 11.49, 23.08], [9.12, 11.09, 25.0], [9.02, 13.74, 25.0], [6.44, 10.95, 25.52], [6.51, 13.59, 25.52], [8.64, 15.85, 27.43], [9.49, 13.2, 27.43], [6.06, 14.96, 28.11], [6.9, 12.32, 28.11], [2.37, 4.35, 3.93], [0.21, 1.7, 3.94], [2.82, 1.75, 6.2], [4.96, 4.41, 6.19], [2.37, 3.46, 8.99], [0.2, 0.88, 9.01], [2.79, 0.9, 11.26], [4.99, 3.53, 11.25], [2.35, 2.68, 14.04], [2.81, 5.28, 16.22], [4.97, 2.66, 16.24], [0.22, 0.98, 19.01], [2.38, 3.6, 19.03], [4.97, 3.53, 21.3], [2.81, 0.89, 21.3], [0.22, 1.79, 24.09], [2.38, 4.43, 24.1], [4.97, 4.37, 26.36], [2.81, 1.72, 26.36], [2.38, 9.64, 3.94], [0.21, 7.0, 3.94], [2.8, 7.05, 6.21], [4.96, 9.7, 6.22], [2.36, 8.77, 9.0], [0.19, 6.11, 9.01], [2.9, 6.13, 11.17], [4.84, 8.79, 11.34], [0.24, 10.6, 14.02], [2.79, 10.55, 16.21], [4.9, 7.95, 16.19], [0.23, 6.24, 19.05], [2.38, 8.91, 19.06], [4.99, 8.83, 21.3], [2.81, 6.18, 21.31], [0.22, 7.09, 24.1], [2.38, 9.73, 24.09], [4.97, 9.66, 26.36], [2.81, 7.01, 26.36], [7.55, 9.64, 3.94], [5.4, 7.0, 3.94], [7.99, 7.07, 6.21], [10.14, 9.7, 6.2], [7.56, 8.8, 9.05], [5.42, 6.14, 8.98], [7.98, 6.26, 11.24], [10.22, 8.97, 11.45], [5.39, 10.58, 14.06], [7.59, 8.0, 14.04], [8.11, 10.62, 16.17], [10.2, 8.03, 16.17], [5.39, 6.27, 19.02], [7.56, 8.91, 18.98], [10.15, 8.83, 21.3], [7.99, 6.19, 21.29], [5.4, 7.08, 24.1], [7.56, 9.73, 24.1], [10.15, 9.66, 26.37], [7.99, 7.01, 26.36], [7.56, 14.94, 3.94], [5.4, 12.29, 3.93], [7.99, 12.35, 6.2], [10.15, 15.0, 6.21], [7.54, 14.08, 8.98], [5.41, 11.4, 9.02], [8.04, 11.49, 11.27], [10.09, 14.18, 11.16], [5.4, 15.91, 14.02], [7.59, 13.25, 14.03], [7.99, 15.96, 16.24], [10.13, 13.33, 16.33], [5.42, 11.53, 19.0], [7.54, 14.2, 19.06], [10.15, 14.13, 21.3], [7.99, 11.48, 21.3], [5.4, 12.38, 24.1], [7.56, 15.03, 24.09], [10.15, 14.96, 26.36], [7.99, 12.31, 26.36], [1.25, 7.0, 13.73]]}, "run_times": ["search for forms and paths on the learned potential PET-MAD (287 atoms): 12,554 s on 16 vCPUs (AMD EPYC).", "r²SCAN relaxations of forms, paths and saddles in the DFT code, 59 runs (287 atoms): 27 to 159 s each on one H100.", "search for forms and paths on the learned potential PET-MAD, 12 runs (239 to 287 atoms): 4 to 11,205 s each on 8 vCPUs (AMD EPYC, Intel Xeon).", "r²SCAN single point, with a search for lower electronic states, in the DFT code, 21 runs (239 to 287 atoms): 26 to 46 s each on one H100.", "HSE06 stresses of the perfect crystal, for its lattice, in the DFT code (12 atoms): 42 s on 16 vCPUs (AMD EPYC).", "HSE06 single point, with a search for lower electronic states, in the DFT code, 9 runs (239 to 288 atoms): 84 to 131 s each on one H100.", "r²SCAN electronic permittivity of the perfect crystal (12 atoms): 29 s on 16 vCPUs (AMD EPYC).", "DD-PBE0 stresses of the perfect crystal, for its lattice, in the DFT code (12 atoms): 34 s on 16 vCPUs (AMD EPYC).", "DD-PBE0 single point, with a search for lower electronic states, in the DFT code, 9 runs (239 to 288 atoms): 95 to 152 s each on one H100.", "PBEsol stresses of the perfect crystal, for its lattice, in the DFT code (12 atoms): 10 s on 16 vCPUs (AMD EPYC).", "PBEsol single point, with a search for lower electronic states, in the DFT code, 8 runs (239 to 287 atoms): 18 to 34 s each on one H100.", "r²SCAN single point, with a search for lower electronic states, in the DFT code (288 atoms): 37 s on one H200.", "PBEsol single point, with a search for lower electronic states, in the DFT code, 2 runs (240 to 288 atoms): 21 to 22 s each on one H200.", "r²SCAN band edges of the perfect crystal (12 atoms): 5 s on 16 vCPUs (AMD EPYC).", "HSE06 band edges of the perfect crystal (12 atoms): 14 s on 16 vCPUs (AMD EPYC).", "DD-PBE0 band edges of the perfect crystal (12 atoms): 16 s on 16 vCPUs (AMD EPYC).", "PBEsol band edges of the perfect crystal (12 atoms): 4 s on 16 vCPUs (AMD EPYC).", "r²SCAN relaxations of forms, paths and saddles in the DFT code, 51 runs (239 atoms): 194 to 2,585 s each on 16 vCPUs (AMD EPYC 9755, Intel Xeon 6975P-C, Intel Xeon Platinum 8259CL, Intel Xeon Platinum 8488C).", "HSE06 single point, with a search for lower electronic states, in the DFT code (240 atoms): 86 s on one H200.", "DD-PBE0 single point, with a search for lower electronic states, in the DFT code (240 atoms): 99 s on one H200."]}